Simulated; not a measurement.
{"formula": "CrP3O9", "space_group": "Cc", "property": "effective masses", "method": {"name": "r²SCAN+U without spin–orbit coupling or phonons, as the bare bands' conductivity masses, averaged over each edge's carriers at 300 K", "program": "The DFT code and BoltzTraP2 26.3.1"}, "notes": ["A carrier's mass is the harmonic mean over directions.", "The distance to the next band is the least at one k-point, among the states within 0.1 eV of the edge.", "A density-of-states mass is that of one band with both spins which would hold as many carriers.", "The moments are held in their order, which a real crystal may have lost at 300 K. Another order, even of nearly the same energy, can halve or double a heavy mass.", "Values are capped at 50 mₑ. A heavier mass is only rough, and the interpolation's noise can make it far too light.", "These masses can depend strongly on the U, and with the same U two codes differed by a quarter in one of our tests. Real carriers in such a crystal may hop as small polarons, which are left out.", "Coordinates of k are in the reciprocal axes of the conventional cell.", "The remaining notes are on the crystal's structure and ground state.", "In our tests on oxides, the gap in r²SCAN with a U missed measured ones by 0.5 eV on average, and was about as often too wide as too narrow.", "r²SCAN+U can choose the wrong magnetic order, or give one to a crystal that really has none."], "caution": "Some of these results are doubtful; see the notes after them.", "structure": {"cell": {"a": 13.08, "b": 19.025, "c": 9.369, "beta": 126.97}, "sites": [["Cr", "4a", 0, 0.0794, 0], ["Cr", "4a", 0.0024, 0.4113, 0.0038], ["Cr", "4a", 0.4802, 0.2557, 0.9676], ["P", "4a", 0.1258, 0.1956, 0.3032], ["P", "4a", 0.128, 0.1362, 0.8104], ["P", "4a", 0.1434, 0.4735, 0.8365], ["P", "4a", 0.2245, 0.3537, 0.7101], ["P", "4a", 0.2514, 0.3149, 0.2553], ["P", "4a", 0.266, 0.9814, 0.2751], ["P", "4a", 0.3494, 0.1377, 0.6566], ["P", "4a", 0.3534, 0.1979, 0.1559], ["P", "4a", 0.3663, 0.4684, 0.6804], ["O", "4a", 0.0125, 0.2113, 0.299], ["O", "4a", 0.0252, 0.1098, 0.8206], ["O", "4a", 0.0451, 0.4658, 0.8678], ["O", "4a", 0.088, 0.1694, 0.6402], ["O", "4a", 0.0974, 0.1635, 0.1375], ["O", "4a", 0.1281, 0.3068, 0.5621], ["O", "4a", 0.1268, 0.4677, 0.2195], ["O", "4a", 0.1338, 0.3385, 0.0795], ["O", "4a", 0.1512, 0.4013, 0.7602], ["O", "4a", 0.1546, 0.0188, 0.1193], ["O", "4a", 0.2151, 0.2625, 0.3522], ["O", "4a", 0.2166, 0.1445, 0.4654], ["O", "4a", 0.2171, 0.1898, 0.9687], ["O", "4a", 0.2257, 0.0747, 0.8582], ["O", "4a", 0.2678, 0.4057, 0.6216], ["O", "4a", 0.2816, 0.4767, 0.0234], ["O", "4a", 0.3332, 0.0616, 0.7076], ["O", "4a", 0.3356, 0.2704, 0.2199], ["O", "4a", 0.3375, 0.3224, 0.8779], ["O", "4a", 0.3386, 0.3685, 0.3894], ["O", "4a", 0.3572, 0.1892, 0.7827], ["O", "4a", 0.3676, 0.0222, 0.435], ["O", "4a", 0.3749, 0.1412, 0.2804], ["O", "4a", 0.3999, 0.4976, 0.8514], ["O", "4a", 0.455, 0.2096, 0.1322], ["O", "4a", 0.4567, 0.1388, 0.6421], ["O", "4a", 0.4769, 0.4473, 0.6819]], "relaxed_in": "r²SCAN+U (U = 1 eV on Cr)", "starting_structure": "a measured one from the Crystallography Open Database"}, "values": {"electron_mass_mₑ": 36, "electron_masses_by_direction_mₑ": {"along b": 24, "at 20° from [101]": 36, "at 3° from [10−1]": "over 50"}, "electron_density_of_states_mass_mₑ": 8.1, "effective_density_of_conduction_states_at_300_K_per_cm3": 5.8e+20, "conduction_bottom_at": "zone-boundary point k = (0, 1, 0)", "distance_to_the_next_conduction_band_of_its_spin_eV": 0.0, "distance_to_the_conduction_bottom_of_the_other_spin_eV": 0.89, "hole_mass_mₑ": 7.1, "hole_masses_by_direction_mₑ": {"at 8° from the normal to the bc plane": 2.5, "at 8° from c": "over 50", "along b": "over 50"}, "hole_density_of_states_mass_mₑ": 6.1, "effective_density_of_valence_states_at_300_K_per_cm3": 3.8e+20, "valence_top_at": "zone-boundary point k = (0, 1, 0)", "distance_to_the_next_valence_band_of_its_spin_eV": 0.01, "distance_to_the_valence_top_of_the_other_spin_eV": 1.0}, "ground_state": {"method": "r²SCAN+U", "program": "dft", "energy_above_hull_meV_per_atom": 0, "magnetic_order": "ferromagnetic", "kind_of_order_is_decided_in_this_method": false}, "notes_on_the_results": {"notes": ["Electrons, whose edge lies at the zone-boundary point k = (0, 1, 0): 23.5 mₑ along b, 36.3 at 20° from [101] and 80 at 3° from [10−1], with a harmonic mean of 36.3. Their density-of-states mass, that of one band with both spins which would hold as many carriers as all their valleys do, is 8.07 mₑ. At the edge's own wavevector, the next band of its spin lies 0.06 eV higher. Among the states within 0.1 eV of the edge, that vertical distance falls to zero. The other spin's edge lies about 0.89 eV higher.", "Holes, whose edge lies at the zone-boundary point k = (0, 1, 0): 2.49 mₑ at 8° from the normal to the bc plane, 88 at 8° from c and 130 along b, with a harmonic mean of 7.12. Their density-of-states mass, that of one band with both spins which would hold as many carriers as all their valleys do, is 6.08 mₑ. At the edge's own wavevector, the next band of its spin lies 0.05 eV lower. Among the states within 0.1 eV of the edge, that vertical distance falls to about 0.01 eV. The other spin's edge lies about 1.00 eV lower.", "The remaining notes are on the crystal's structure and ground state.", "The magnetic order is undecided, since the lowest states are too close to rank with confidence.", "The gap depends on the order: in r²SCAN+U and on the same k-points, another state, with opposed spins and no net moment, has a gap that is 0.13 eV wider."], "on_the_method": {"known_error": "We have no test on magnets or on bands as narrow as its electrons' and holes', whose masses depend strongly on the functional and the U, and whose real carriers often hop as small polarons."}}, "run_times": {"this_property": ["r²SCAN+U single point with band energies, 7 runs (78 atoms, 48 k-points, spin-polarised): from 2.6 min (bands at 22 k-points) to 13 min (bands at 160 k-points) on 16 vCPUs (AMD EPYC), summing to 63 min.", "BoltzTraP2, band interpolation and Boltzmann transport (78 atoms, 28 bands, 202 irreducible k-points): 6 s on 4 vCPUs (AMD EPYC).", "Together these used 17 vCPU-hours."]}}